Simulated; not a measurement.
{"formula": "Sc8SbAs3Te4", "space_group": "R-3m", "property": "Bader charges", "method": {"name": "r²SCAN, with Bader's analysis of the density", "program": "our DFT code", "known_error": "In our tests on over 100 crystals, our DFT code's and VASP's mean charges of an element differed by 0.01 e in the median, and by about 0.3 e at most, in perchlorates, where our DFT code's match a calculation with all the electrons."}, "notes": ["Sites are numbered by element in the order of the structure's list, and are given only where an element's atoms differ by 0.05 e or more.", "A Bader charge is not an oxidation state: in a salt it's usually smaller, and in an alloy it also counts how the atoms share the space.", "Our own script averages the atoms' charges, and gives any maximum of the density on a bond between two like atoms of a non-metal or metalloid to those atoms.", "Electrons between the atoms, as in an electride, count as an atom's unless the density has a maximum there.", "The values leave out spin–orbit coupling."], "values": {"mean_charges_e": {"Sc": 1.6, "Sb": -1.7, "As": -1.9, "Te": -1.35}, "charges_of_unlike_sites_e": {"Te1": -1.4, "Te2": -1.33}, "mean_basin_volumes_Å3": {"Sc": 12.0, "Sb": 36.5, "As": 31.8, "Te": 37.6}}, "structure": {"cell": {"a": 8.066, "c": 20.126}, "sites": [["Sc", "6c", 0, 0, 0.2624], ["Sc", "18h", 0.1594, 0.8406, 0.5934], ["Sb", "3a", 0, 0, 0], ["As", "9e", 0.5, 0, 0], ["Te", "3b", 0, 0, 0.5], ["Te", "9d", 0.5, 0, 0.5]], "relaxed_in": "r²SCAN", "starting_structure": "a calculated one from the Alexandria database"}, "ground_state": {"method": "r²SCAN", "program": "our DFT code", "energy_above_hull_meV_per_atom": 47, "magnetic_order": "none"}, "run_times": {"this_property": ["Our DFT code, r²SCAN single point with Bader charges (16 atoms, 700 k-points): 29 s on 16 vCPUs (AMD EPYC)."]}}